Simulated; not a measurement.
{"formula": "MgPd4Te", "space_group": "Amm2", "property": "relaxed structure and formation energy", "method": {"name": "r²SCAN", "program": "our DFT code", "known_error": "On alloys and other crystals with few anions or none in our tests, it missed measured formation enthalpies by 0.05 eV per atom and volumes by 1.5% on average. Its competing phases and elements may have used any of our builds. Put on one zero, their energies agreed within 0.13 meV per atom in nine of ten, but about one magnetic run in fifty ended in another state."}, "notes": ["A learned potential took the relaxation's first steps, and DFT finished it. No distortion of lower symmetry was looked for, except any that an order of spins or orbitals brings, so the crystal may be unstable against one.", "The values with spin–orbit coupling rest on a further run, with no atom moved. All the others leave it out. In our tests on six compounds, our DFT code and VASP differed by 0.01 eV per atom on average in the coupling's effect on the formation energy.", "The hull is built from a list of measured and predicted phases of these elements, in the same method. Most of those were relaxed by a learned potential and then loosely by DFT, which in a few left the potential's cell as it was.", "In our tests the cohesive energies of 22 transition metals missed by 0.4 eV per atom on average, and a compound carries its elements' errors in proportion.", "The states at the Fermi level are averaged over about 0.1 eV.", "A label such as Pd1 counts that element's sites, in the structure's order.", "The formation energy is relative to hcp Mg, fcc Pd (ferromagnetic in r²SCAN, unlike the real metal; the moments lower that metal by about 10 meV per Pd atom) and trigonal Te.", "Our list of phases has no other structure of this formula, so none was compared."], "structure": {"cell": {"a": 4.706, "b": 8.64, "c": 4.842}, "sites": [["Mg", "2a", 0, 0, 0], ["Pd", "4d", 0, 0.1646, 0.482], ["Pd", "4e", 0.5, 0.1639, 0.1153], ["Te", "2b", 0.5, 0, 0.5943]], "relaxed_in": "r²SCAN", "before_relaxation": {"source": "a calculated one from the Alexandria database", "space_group": "Amm2", "cell": {"a": 4.747, "b": 8.702, "c": 4.884}, "sites": [["Mg", "2a", 0, 0, 0], ["Pd", "4d", 0, 0.1642, 0.482], ["Pd", "4e", 0.5, 0.1635, 0.1092], ["Te", "2b", 0.5, 0, 0.5885]]}}, "values": {"formation_energy_eV_per_atom": -0.419, "energy_above_hull_meV_per_atom": 85, "cohesive_energy_eV_per_atom": 3.82, "band_gap_eV": 0.0, "states_at_fermi_level_per_eV_per_atom": 0.38, "unenhanced_sommerfeld_coefficient_mJ_per_K2_per_mol_of_atoms": 0.89, "density_g_per_cm3": 9.74, "volume_Å3_per_atom": 16.41, "magnetic_order": "none", "formation_energy_with_spin_orbit_eV_per_atom": -0.409, "band_gap_with_spin_orbit_eV": 0.0, "states_at_fermi_level_with_spin_orbit_per_eV_per_atom": 0.38, "dimensions_of_bonding": 3, "is_polar": true, "nearest_neighbours_Å": {"Pd–Te": 2.72, "Mg–Pd": 2.73}, "neighbours": {"Mg": "10 Pd at 2.73 to 2.90 Å and 2 Te at 3.07 Å", "Pd1": "3 Mg (1 at 2.73, 1 at 2.88 and 1 at 2.90 Å), 2 Te at 2.80 Å and 7 Pd (2 at 2.83, 3 at 2.85 and 2 at 2.95 Å)", "Pd2": "3 Te (1 at 2.72, 1 at 2.89 and 1 at 2.91 Å), 2 Mg at 2.80 Å and 7 Pd at 2.83 to 2.95 Å", "Te": "10 Pd at 2.72 to 2.91 Å and 2 Mg at 3.07 Å [TePd₁₀Mg₂ anticuboctahedron]"}, "lowest_mixture_of_other_formulas": [{"formula": "MgPd5Te", "space_group": "P4/mmm", "share_of_atoms": 0.933, "formation_energy_eV_per_atom": -0.465, "structure_is_from": "OQMD"}, {"formula": "MgTe", "space_group": "P6_3mc", "share_of_atoms": 0.067, "formation_energy_eV_per_atom": -1.061, "structure_is_from": "the Materials Project"}], "energy_above_that_mixture_meV_per_atom": 85}, "notes_on_the_results": {"notes": ["Through its 2 Te, Pd1 shares an edge with 1 Pd, and corners with 16 Pd (Pd–Te–Pd 60 to 158°). Through its 3 Te, Pd2 shares edges with 3 Pd, and corners with 21 Pd (Pd–Te–Pd 60 to 178°). That count leaves out Mg.", "No lower state came from starting with parallel spins."]}, "run_times": {"relaxation_and_ground_state": ["The learned potential PET-MAD, first guess at the structure, which DFT may not use (6 atoms): 13 s on 4 vCPUs (AMD EPYC).", "Our DFT code, r²SCAN single point, 5 runs (6 atoms): from 10 s (96 k-points, spin-polarised) to 22 s (900 k-points) on 4 vCPUs (AMD EPYC), summing to 72 s.", "Our DFT code, r²SCAN relaxation (6 atoms, 448 k-points, 6 steps): 26 s on 4 vCPUs (AMD EPYC).", "Our DFT code, r²SCAN relaxation (6 atoms, 900 k-points, 5 steps): 14 s on 16 vCPUs (AMD EPYC).", "Our DFT code, r²SCAN single point with band energies (6 atoms, 448 k-points, bands at 357 k-points): 10 s on 16 vCPUs (AMD EPYC).", "Our DFT code, r²SCAN single point with density of states (6 atoms, 216 k-points, 1,728-point k-mesh for the density of states): 23 s on 4 vCPUs (AMD EPYC).", "Our DFT code, r²SCAN+SOC single point with density of states (6 atoms, 216 k-points, 1,728-point k-mesh for the density of states): 31 s on 16 vCPUs (AMD EPYC).", "Together these used 24 vCPU-minutes."]}}